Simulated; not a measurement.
{"formula": "MgBeSe2", "space_group": "I-42d", "property": "point defect", "of": {"defect": "Li on Be's site"}, "method": {"name": "HSE06 supercell at one k-point, with the atoms held where r²SCAN left them after a search in PBEsol, and corrected for its size", "program": "VASP 6.6.1, with our DFT code for the band gap and the permittivities, and pydefect 0.10.1 for the correction", "known_error": "Only two deep acceptors' levels were checked, which were 0.06 and 0.13 eV deeper than measured; it binds localised holes less deeply than our study in r²SCAN, by up to 2 eV in the widest gaps."}, "notes": ["Charges from +3 to −1 were calculated, in a supercell of 48 atoms whose images lie 10.4 Å apart. There, at one mean-value k-point, away from Γ, VASP relaxed 18 defect structures with PBEsol, and then, with r²SCAN, the best at each charge that the defect held. A relaxation stops, often at its first step in the second functional, once it is predicted to gain under 4 meV more in the first or 8 meV in the second, and that gain is counted. One that runs out of steps may have up to 50 meV left. The size correction (after Kumagai and Oba) uses a static permittivity of 7.5 to 7.7 by axis.", "This Li has no valence electron left to give once the defect's charge is −1, so at +1 the further holes are on the host's atoms. Only the nearest neighbours are listed, so longer bonds may be left out.", "The remaining notes are on the crystal's structure and ground state.", "The gap in r²SCAN is typically 20 to 30% too narrow, by our tests."], "caution": "Some of these results are doubtful; see the notes after them.", "structure": {"cell": {"a": 5.644, "c": 10.715}, "sites": [["Mg", "4a", 0, 0, 0], ["Be", "4b", 0, 0, 0.5], ["Se", "8d", 0.2962, 0.25, 0.125]], "relaxed_in": "r²SCAN", "starting_structure": "a calculated one from the Alexandria database"}, "values": {"host_band_gap_eV": 3.65, "stable_charges": null, "transition_levels": [{"charges": "+1/0", "above_valence_band_eV": null, "below_conduction_band_eV": null}, {"charges": "0/-1", "above_valence_band_eV": null, "below_conduction_band_eV": null}]}, "ground_state": {"method": "r²SCAN", "program": "our DFT code", "energy_above_hull_meV_per_atom": 44, "magnetic_order": "none"}, "notes_on_the_results": {"notes": ["VASP then ran HSE06 on three of the defect's structures and on the perfect cell, with the atoms held. Those are the states that were stable in r²SCAN or might become so, and the hybrid hasn't tested any other charge. The valence-band top is the perfect cell's highest level, moved by r²SCAN's step from its k-point to the true top, and the gap of 3.6 eV is HSE06's by our DFT code.", "As the Fermi level rises through the gap, the defect's charge seems to go from +1 to 0, then −1. (+1/0) isn't settled: at a charge of 0, the study in r²SCAN, with self-interaction taken out, traps its hole, and the hybrid binds it less than that study does, and by under 0.6 eV if at all, on a structure from that study. The charge of +1 may not be stable at all, since the state at a charge of 0 may lie lower. (0/−1) isn't settled: at a charge of 0, the study in r²SCAN, with self-interaction taken out, traps its hole, and the hybrid binds it less than that study does, and by under 0.6 eV if at all, on a structure from that study. Whatever that state's energy, the charges +1 and −1 cross 0.36 eV above the valence-band top and 3.29 eV below the conduction-band bottom, so the acceptor level is at least that deep.", "Counting from the valence-band top, the study from r²SCAN's energies, in the same gap, has (0/−1) at 0.81 eV. That study's energy at a charge of 0 isn't plain r²SCAN's, whose self-interaction tends to spread a carrier. The trapped hole's energy is taken from its orbital, as calculated in the same structure without that carrier.", "At a charge of −1, it has 4 Se at 2.45 Å, where Be had 4 Se at 2.26 Å. At a charge of +1, it has 4 Se at 2.32 to 2.58 Å, where Be had 4 Se at 2.26 Å, and lies 0.6 Å off the site, and one Se atom has moved 1.0 Å off its site, and two Se have formed a bond of 2.45 Å.", "With self-interaction taken out, the study in r²SCAN traps a hole 0.81 eV from the valence-band top, at a charge of 0. Methods can differ by half an eV or more on such a carrier, even on one structure.", "These further numbers aren't settled. A state at a charge of 0 isn't counted, since a carrier is bound less than in r²SCAN with its self-interaction taken out. If it is counted, then by HSE06's own states, at +1, 0 and −1, (+1/0) lies 0.32 eV above the valence-band top, and (0/−1) lies 0.40 eV above the valence-band top. The energy of so spread a hole depends on the cell. At its one k-point, the perfect crystal's highest filled level lies 0.17 eV below the valence-band top, and the hole gains up to 0.13 eV by exchange with itself.", "No starting structure put a second hole into the first one's distortion, so a state with two may lie lower than any here, which would deepen its level or add one.", "HSE06 often makes so wide a gap too narrow, by a few tenths of an eV or, in the widest, by over 2 eV, so levels may lie further from one edge or both than is given, and one just inside the true gap may be missed."]}, "run_times": {"this_property": ["Our DFT code, r²SCAN single point (8 atoms, 75 k-points): 3 s on 4 vCPUs (Intel Xeon 6975P-C).", "Our DFT code, HSE06 single point with band energies (8 atoms, 32 k-points, bands at 1 k-point): 23 s on 16 vCPUs (AMD EPYC).", "Our DFT code, r²SCAN single point with band energies (8 atoms, 5×5×5 k-mesh, bands at 4 k-points): 10 s on 4 vCPUs (AMD EPYC).", "Our DFT code, r²SCAN DFPT Γ-point phonons, permittivity and Born charges with their ground state (8 atoms, 75 k-points, further k-points of its own for the field's response): 20 s on 16 vCPUs (AMD EPYC).", "pydefect, finite-size charge corrections, 26 runs: 2 to 5 s each on 4 vCPUs, summing to 79 s.", "Its runs, timed or not, include those on the perfect crystal, and the semilocal search for the defect's structures."]}}